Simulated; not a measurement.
{"material": "amorphous SiO₂/largely crystalline HfO₂ with an oxide layer of 50% Ca and 50% Na", "family": "dipole layers between amorphous silica and largely crystalline hafnia", "design": {"dopant": "Na", "codopant": "Ca", "share": 50}, "added_cations_1e14_per_cm2": {"Ca": 3.63, "Na": 3.63}, "method": "Learned potentials made this structure. NEP89 quenched the two films, and PET-MAD relaxed them, and then, with every mass set to 25 u, melted the middle of the stack at 5000 K, held it at 3200 K for 4.5 ps, cooled it to 1400 K in 9 ps and then to 100 K, and relaxed it. r²SCAN at 500 eV (PAW, Γ point, dipole correction) then relaxed it for up to 12 steps, towards 0.12 eV/Å. Atoms tagged 0 stayed where the potentials put them, and those tagged 2 moved as one body. The undoped stacks' and crystalline oxides' values were calculated beforehand in the DFT code, with the same PAW files. A threshold shift is the vacuum step of a blank, which is the same stack with a layer of HfO₂, less this stack's.", "check_against_measurements": "This method missed its check: for six elements, differences between mean shifts were 0.32 V off, where 0.25 was allowed and predicting no change gives 0.44. That supports a large change's direction, and not its size. The other quantities are unchecked. No measured shift was compared for Ca. No measured shift was compared for Na.", "limits": "There is no silicon channel, gate metal or fixed charge, and the layer was put at the interface by hand. The potentials have no explicit long-range electrostatics. PET-MAD's energies favour large dipoles more than r²SCAN's do, so it probably exaggerates differences between layers. The slab's free faces can set its gap. The melt's height is fixed by an assumed volume for each oxide, which the added thickness mostly repeats.", "note": "This is one small glass. Its step scatters from glass to glass by 0.6 to 1.2 V, depending on the layer, so only the mean of many is a prediction. A state's shares are as the DFT code divides it among the atoms, and another division would give other shares.", "zero_of_the_shifts": "The blank only adds HfO₂ to HfO₂, which should shift nothing, yet its vacuum step lies 0.26 ± 0.05 V from that of the stack with no layer, for an unknown cause. So the zero of these shifts is unsure by about that much, and those from the blank were mostly more negative than the measured ones.", "threshold_shift_of_all_cells_V": {"mean": -1.185, "standard_error": 0.087, "cells": 128, "mean_from_the_stack_with_no_layer": -0.92}, "r2SCAN": {"vacuum_step_hafnia_less_silica_eV": -0.841, "slab_gap_eV": 4.372, "highest_filled_state_shares": {"Si": 0.0, "O": 0.93, "Hf": 0.04, "Ca": 0.01, "Na": 0.02}, "lowest_empty_state_shares": {"Si": 0.0, "O": 0.4, "Hf": 0.6, "Ca": 0.0, "Na": 0.0}, "threshold_shift_V": -0.76, "largest_force_left_eV_per_angstrom": 0.111, "dopants": {"Ca": {"effective_coordination_number": 4.97, "oxygen_bond_angstrom": 2.374, "share_of_its_oxygens_on_Si": 0.39, "share_of_its_oxygens_on_Hf": 0.61}, "Na": {"effective_coordination_number": 3.71, "oxygen_bond_angstrom": 2.369, "share_of_its_oxygens_on_Si": 0.67, "share_of_its_oxygens_on_Hf": 0.33}}, "Si_O_Si_bridges": 44, "oxygens_on_one_Si": 8, "O_O_bonds": 0}, "structure_from_the_learned_potentials": {"cell_angstrom": [10.5, 10.5, 28.0], "elements": "Si Si Si Si O Si O O O O O O O O Si O Si O O O O Si Si O Si O Si Si O Si O Si O O Si O O Si Si O Si O O O Si O Si O O O O O O O O Si O O O Si O O O O O O Si O O O Si O O O O Hf Hf Hf O O Hf O Hf O Hf O O Hf O O Hf Hf O O Hf Hf O O Hf Hf O O O O Hf O O Hf O Hf O O Hf O O O O O O O Hf O O O O Hf Hf O O O O O Hf Hf O O O O O O O O Hf Hf O Ca Ca Ca O O Na Na O Na Ca Na O O", "tags": "10110101010010101001100110010000001010010001110011011111001011010101111012222222211112211112212111111122111221212121221211121121221112221212222211111111111111", "positions_angstrom": [[4.942, 9.752, 11.754], [0.029, 0.477, 6.071], [7.166, 2.71, 10.797], [1.308, 1.071, 9.676], [0.359, 4.674, 5.431], [0.938, 2.264, 11.68], [9.82, 3.483, 7.454], [7.558, 1.154, 11.296], [0.684, 6.24, 7.641], [6.538, 9.291, 11.537], [0.181, 1.954, 5.419], [3.672, 9.9, 7.723], [10.107, 7.488, 10.007], [10.15, 7.222, 5.442], [4.726, 3.836, 9.347], [7.643, 7.976, 5.52], [10.314, 6.184, 9.019], [6.54, 6.491, 7.318], [8.519, 3.264, 5.151], [4.501, 10.164, 10.217], [2.631, 6.166, 11.382], [5.299, 6.483, 8.33], [2.772, 0.63, 7.121], [5.664, 2.749, 10.082], [7.889, 10.078, 11.023], [7.267, 3.893, 7.373], [9.726, 9.904, 8.592], [3.35, 7.083, 15.419], [4.418, 3.445, 7.822], [9.18, 8.419, 5.947], [9.658, 9.838, 5.271], [4.358, 3.107, 6.252], [4.987, 6.878, 5.24], [2.139, 1.494, 8.349], [2.035, 4.787, 10.729], [1.559, 10.446, 6.279], [3.868, 8.448, 12.075], [0.732, 6.16, 6.011], [6.57, 6.749, 5.73], [5.208, 7.987, 8.935], [3.713, 6.039, 5.902], [9.44, 8.628, 7.566], [3.912, 6.239, 7.506], [3.254, 4.018, 10.012], [4.035, 9.098, 9.09], [2.179, 6.634, 14.431], [8.556, 4.02, 8.328], [9.779, 0.637, 7.515], [4.667, 0.229, 12.958], [9.604, 6.864, 12.61], [2.232, 6.563, 5.51], [0.292, 2.268, 10.14], [5.45, 5.317, 9.442], [9.178, 9.378, 11.809], [8.235, 3.181, 9.655], [10.107, 7.985, 11.607], [7.074, 5.351, 5.08], [8.817, 5.601, 8.651], [10.499, 1.854, 12.853], [9.993, 3.36, 5.842], [0.709, 5.136, 9.902], [2.048, 1.09, 11.172], [3.708, 4.437, 5.554], [0.582, 10.115, 9.453], [3.584, 1.677, 6.163], [1.617, 3.762, 11.946], [7.146, 3.866, 5.748], [7.927, 8.236, 15.469], [2.756, 8.259, 9.698], [8.364, 9.964, 9.476], [2.606, 7.797, 11.25], [5.812, 2.971, 5.518], [8.227, 2.253, 15.015], [0.754, 6.697, 22.867], [7.757, 6.697, 22.86], [4.257, 0.078, 21.39], [6.006, 2.743, 22.49], [7.756, 0.08, 21.391], [6.006, 4.213, 21.098], [9.509, 6.742, 20.905], [9.506, 2.742, 22.497], [3.138, 3.715, 15.511], [0.98, 9.918, 16.806], [8.85, 5.82, 16.9], [7.849, 9.287, 17.172], [6.008, 6.741, 20.904], [9.507, 4.214, 21.106], [1.258, 3.039, 16.041], [2.709, 0.406, 17.228], [4.102, 5.305, 19.201], [6.196, 1.446, 18.669], [7.757, 5.328, 21.387], [7.752, 3.89, 22.918], [0.766, 5.748, 19.222], [0.757, 5.33, 21.393], [6.777, 6.516, 15.765], [3.099, 6.253, 16.896], [8.969, 8.282, 18.427], [8.604, 3.733, 16.212], [2.771, 1.571, 18.781], [10.401, 4.223, 15.192], [4.895, 6.661, 14.972], [2.503, 1.494, 20.908], [2.505, 9.466, 21.106], [9.44, 1.464, 18.651], [1.064, 1.199, 15.423], [0.495, 9.122, 15.08], [0.754, 0.08, 21.393], [6.008, 1.49, 20.907], [5.766, 6.512, 18.834], [2.503, 6.744, 20.909], [7.722, 2.642, 18.038], [4.256, 5.329, 21.389], [3.314, 8.689, 15.656], [4.258, 6.695, 22.863], [4.216, 7.866, 19.018], [9.505, 9.465, 21.101], [4.257, 3.888, 22.916], [4.651, 2.627, 18.13], [6.007, 9.462, 21.1], [3.972, 4.286, 17.229], [7.842, 0.264, 19.273], [7.651, 5.674, 19.331], [0.756, 1.448, 22.868], [5.841, 5.234, 17.162], [9.399, 6.441, 18.704], [2.506, 2.742, 22.493], [10.153, 2.874, 17.394], [7.755, 9.139, 22.918], [0.753, 9.14, 22.918], [9.499, 0.116, 17.057], [6.359, 7.838, 17.468], [2.469, 6.914, 18.78], [2.505, 7.993, 22.494], [4.257, 9.137, 22.917], [0.756, 3.89, 22.92], [0.813, 0.696, 19.101], [7.756, 1.447, 22.867], [1.386, 8.328, 17.978], [4.256, 1.446, 22.862], [2.506, 4.215, 21.104], [9.506, 1.493, 20.911], [6.007, 7.991, 22.49], [9.505, 7.991, 22.491], [6.302, 0.144, 17.158], [4.428, 9.428, 17.457], [2.541, 9.795, 13.85], [10.373, 6.792, 14.805], [7.627, 5.07, 14.767], [4.369, 0.371, 19.318], [9.113, 3.622, 13.273], [6.289, 1.931, 13.672], [1.217, 8.394, 11.896], [7.471, 5.822, 12.392], [9.619, 0.545, 14.425], [3.119, 4.843, 13.548], [2.206, 3.322, 17.905], [7.187, 3.616, 12.084]]}, "structure_after_r2SCAN": {"cell_angstrom": [10.5, 10.5, 28.0], "elements": "Si Si Si Si O Si O O O O O O O O Si O Si O O O O Si Si O Si O Si Si O Si O Si O O Si O O Si Si O Si O O O Si O Si O O O O O O O O Si O O O Si O O O O O O Si O O O Si O O O O Hf Hf Hf O O Hf O Hf O Hf O O Hf O O Hf Hf O O Hf Hf O O Hf Hf O O O O Hf O O Hf O Hf O O Hf O O O O O O O Hf O O O O Hf Hf O O O O O Hf Hf O O O O O O O O Hf Hf O Ca Ca Ca O O Na Na O Na Ca Na O O", "tags": "10110101010010101001100110010000001010010001110011011111001011010101111012222222211112211112212111111122111221212121221211121121221112221212222211111111111111", "positions_angstrom": [[4.994, 9.806, 11.72], [0.029, 0.477, 6.071], [7.175, 2.727, 10.804], [1.306, 1.086, 9.674], [0.359, 4.674, 5.431], [0.947, 2.323, 11.645], [9.82, 3.483, 7.454], [7.567, 1.173, 11.282], [0.684, 6.24, 7.641], [6.57, 9.297, 11.511], [0.181, 1.954, 5.419], [3.672, 9.9, 7.723], [10.11, 7.527, 9.968], [10.15, 7.222, 5.442], [4.729, 3.844, 9.345], [7.643, 7.976, 5.52], [10.312, 6.199, 9.017], [6.54, 6.491, 7.318], [8.519, 3.264, 5.151], [4.552, 10.2, 10.18], [2.678, 6.209, 11.357], [5.299, 6.483, 8.33], [2.772, 0.63, 7.121], [5.668, 2.77, 10.095], [7.911, 10.101, 11.011], [7.267, 3.893, 7.373], [9.726, 9.904, 8.592], [3.618, 7.292, 15.258], [4.418, 3.445, 7.822], [9.18, 8.419, 5.947], [9.658, 9.838, 5.271], [4.358, 3.107, 6.252], [4.987, 6.878, 5.24], [2.139, 1.494, 8.349], [2.055, 4.834, 10.718], [1.559, 10.446, 6.279], [3.903, 8.527, 12.054], [0.732, 6.16, 6.011], [6.57, 6.749, 5.73], [5.216, 7.988, 8.93], [3.713, 6.039, 5.902], [9.44, 8.628, 7.566], [3.912, 6.239, 7.506], [3.254, 4.048, 9.991], [4.057, 9.114, 9.089], [2.436, 6.847, 14.277], [8.556, 4.02, 8.328], [9.779, 0.637, 7.515], [4.753, 0.333, 12.888], [9.67, 6.896, 12.574], [2.232, 6.563, 5.51], [0.32, 2.316, 10.099], [5.459, 5.32, 9.438], [9.211, 9.405, 11.766], [8.238, 3.179, 9.65], [10.138, 8.024, 11.569], [7.074, 5.351, 5.08], [8.817, 5.601, 8.651], [10.458, 1.935, 12.776], [9.993, 3.36, 5.842], [0.714, 5.176, 9.914], [2.043, 1.118, 11.173], [3.708, 4.437, 5.554], [0.577, 10.133, 9.456], [3.584, 1.677, 6.163], [1.644, 3.805, 11.93], [7.146, 3.866, 5.748], [8.173, 8.522, 15.345], [2.774, 8.301, 9.704], [8.359, 9.987, 9.456], [2.638, 7.847, 11.261], [5.812, 2.971, 5.518], [8.399, 2.479, 14.985], [1.023, 6.938, 22.716], [8.027, 6.937, 22.709], [4.526, 0.319, 21.238], [6.275, 2.983, 22.339], [8.026, 0.321, 21.24], [6.276, 4.454, 20.946], [9.778, 6.982, 20.753], [9.775, 2.983, 22.346], [3.399, 3.898, 15.353], [1.199, 10.15, 16.756], [9.13, 6.086, 16.744], [8.091, 9.524, 17.065], [6.277, 6.981, 20.753], [9.776, 4.454, 20.955], [1.498, 3.251, 15.898], [2.955, 0.622, 17.089], [4.367, 5.515, 19.04], [6.45, 1.682, 18.528], [8.026, 5.568, 21.236], [8.022, 4.131, 22.766], [1.035, 5.968, 19.075], [1.026, 5.57, 21.242], [7.047, 6.768, 15.627], [3.364, 6.458, 16.728], [9.287, 8.536, 18.272], [8.836, 3.971, 16.127], [3.043, 1.804, 18.625], [10.638, 4.421, 15.051], [5.167, 6.869, 14.811], [2.772, 1.734, 20.756], [2.775, 9.707, 20.955], [9.689, 1.714, 18.525], [1.288, 1.409, 15.293], [0.715, 9.314, 15.047], [1.024, 0.321, 21.242], [6.278, 1.731, 20.756], [6.037, 6.717, 18.687], [2.772, 6.985, 20.758], [7.986, 2.898, 17.938], [4.526, 5.569, 21.237], [3.595, 8.889, 15.507], [4.527, 6.936, 22.712], [4.486, 8.07, 18.859], [9.775, 9.705, 20.95], [4.526, 4.128, 22.764], [4.914, 2.838, 17.939], [6.276, 9.703, 20.949], [4.233, 4.5, 17.061], [8.095, 0.495, 19.124], [7.935, 5.919, 19.179], [1.025, 1.688, 22.717], [6.114, 5.462, 17.009], [9.681, 6.694, 18.564], [2.776, 2.983, 22.342], [10.418, 3.114, 17.275], [8.024, 9.379, 22.766], [1.022, 9.381, 22.767], [9.721, 0.377, 16.932], [6.637, 8.069, 17.355], [2.748, 7.115, 18.631], [2.774, 8.233, 22.343], [4.526, 9.378, 22.766], [1.026, 4.131, 22.769], [1.071, 0.921, 18.933], [8.026, 1.688, 22.716], [1.663, 8.537, 17.857], [4.525, 1.686, 22.711], [2.776, 4.455, 20.953], [9.775, 1.734, 20.759], [6.276, 8.231, 22.339], [9.775, 8.232, 22.339], [6.554, 0.394, 17.012], [4.683, 9.652, 17.304], [2.668, 10.018, 13.806], [10.619, 6.958, 14.718], [7.847, 5.283, 14.662], [4.638, 0.607, 19.163], [9.222, 3.797, 13.206], [6.412, 2.055, 13.722], [1.236, 8.434, 11.863], [7.523, 5.872, 12.392], [9.753, 0.709, 14.452], [3.33, 5.013, 13.419], [2.476, 3.559, 17.752], [7.214, 3.647, 12.082]]}, "run_times": ["melt and quench of 2 cells with the learned potential PET-MAD, 64 runs (158 atoms): 2,185 to 5,118 s each on 4 vCPUs (AMD EPYC, Intel Xeon).", "r²SCAN relaxation, 128 runs (158 atoms): 114 to 1,376 s each on 16 vCPUs (AMD EPYC, Intel Xeon).", "HSE06 single point, 4 runs (158 atoms): 381 to 628 s each on 16 vCPUs (AMD EPYC)."]}